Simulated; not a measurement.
{"material": "Ruddlesden–Popper Ca₂HfO₄, as a (001) film at +2% biaxial strain", "wanted": "its permittivity, soft modes and gap, as a capacitor's dielectric", "series": ["Ruddlesden–Popper A₂HfO₄, as a (001) film at +2% biaxial strain: A changes", "Ruddlesden–Popper Ca₂MO₄, as a (001) film at +2% biaxial strain: M changes", "Ruddlesden–Popper Ca₂HfO₄, as a (001) film under biaxial strain: the strain changes", "Ruddlesden–Popper Caₙ₊₁HfₙO₃ₙ₊₁, as a (001) film at +2% biaxial strain: n changes"], "method": "Plane-wave PAW DFT in VASP 6.6.1 (a patched build, r10), at 0 K and without spin, in a neutral periodic cell, Ca₈Hf₄O₁₆. It has a cutoff of 600 eV, mostly the GW potentials, a correction for Pulay stress, and 8 k-points, moved a quarter of a step off Γ. The learned potential PET-MAD searched for distortions from 33 shaken starts, and PBEsol relaxed its lowest minimum. Each functional relaxed the atoms and the lattice itself, and went on downhill wherever a vibration at Γ was unstable, alone or with a strain, whose stiffness was taken from the learned potential. So only distortions with this cell's period were tried. The film is a bulk cell with no surfaces, which can stretch and shear out of its plane. Its strain is counted from the stress-free cell's lattice in the same functional, made tetragonal at its own volume, and is positive in tension. Force constants are by central differences: along all 81 directions in PBEsol, and along the soft and polar ones (11 in r²SCAN+rVV10 and 12 in the LDA) in the others, with PBEsol's between the rest. Optical permittivities and Born charges are by perturbation theory, which VASP doesn't have for meta-GGAs. So each permittivity that is labelled r²SCAN+rVV10 has that functional's structure and forces, but PBEsol's optical part and Born charges on that structure. For fields of 1 MV/cm, the atoms are relaxed at fixed strain under the field's forces on their zero-field Born charges, with the symmetry that the field leaves. Gaps are on a finer mesh through Γ. A hybrid's is for the r²SCAN+rVV10 structure, as PBEsol's gap there plus the hybrid's change from it on a coarse mesh. The dielectric-dependent hybrid is PBE0 with its share of exact exchange set to 1 over PBEsol's mean optical permittivity there.", "definitions": "Permittivities are relative and at fixed strain, for one domain with classical ions at 0 K, and have no part from moving walls, hopping defects or carriers. a, b and c are the conventional axes of the ideal Ruddlesden–Popper structure, as this cell deforms them. Where it shears them, values along a, b and c are along the three perpendicular directions that lie nearest to them. A mean is a third of the trace. A numerical range is for every force constant being 0.1 eV/Å² stiffer or softer, and a permittivity is given as over a value where a direction that carries a dipole is too flat to resolve. The permittivity between two fields is the change in electric displacement over the change in field, each applied to the relaxed cell. An axis's soft mode is the lowest transverse vibration that gives at least a tenth of the ions' permittivity along it, or else the one that gives most. Where several give about a tenth, a slight change in the forces can change which that is. Even with no strain, a film's plane can split equal vibrations, and so their share. A negative frequency is an imaginary one. A polar distortion is one that allows a polarisation which the ions on their ideal sites wouldn't, and may be only a dopant's off-centring. Shifts are from the nearest ideal sites, less the anions' mean shift. Their polarisation has no part from the electrons, and includes that of the atoms that move around a dopant or vacancy, which isn't ferroelectricity. Space groups hold within 0.012 Å, and coordinations are Hoppe's effective ones. A cell's framework is the bonds of the cations on Hf's sites, up to 1.3 times each one's mean length. The cell counts as its phase while it keeps most of the ideal framework's bonds, gains few others, and keeps roughly its shape, so it may be tilted, distorted, or rebuilt around a dopant.", "known_errors": ["Against measurements, where the first method is judged by marks that were set beforehand. In these checks alone, a cell with any polar distortion counts as having a 1/ε of 0, since none of the measured crystals is ferroelectric.", "1/ε of zirconates, hafnates, scandates and like perovskites at room temperature, in r²SCAN+rVV10, PBEsol and the LDA: 22 values are off by a mean 10%, 13% and 11%, or with signs −2.5%, −8% and −2.3% (mark 20%). That passes.", "1/ε between undoped oxides or their axes, in r²SCAN+rVV10, PBEsol and the LDA: 20 changes are off by 23%, 24% and 26% of their mean size (mark 50%); the sign is right in 20, 20 and 20 of 20 (mark 80%). That passes. Scored again afterwards, with each polar cell's own permittivity: 20 changes are off by 24%, 26% and 26% of their mean size; the sign is right in 20, 19 and 20 of 20.", "Anatase's soft mode under strain, with no measurement on strained rutile, in r²SCAN+rVV10, PBEsol and the LDA: 3 changes are off by 113%, 121% and 62% of their mean size (mark 50%); the sign is right in 3, 3 and 3 of 3 (mark 100%). That misses.", "The permittivity in a field has no check against measurements for such oxides.", "Undoped oxides' soft modes at room temperature, in r²SCAN+rVV10, PBEsol and the LDA: 11 values are off by a mean 17%, 27% and 15%, or with signs −14%, −27% and −9% (mark 15%). That misses.", "Lattice constants from rutile to RuO₂, IrO₂ and SnO₂, in r²SCAN+rVV10, PBEsol and the LDA: 6 changes are off by 10%, 17% and 16% of their mean size (mark 20%); the sign is right in 6, 6 and 6 of 6 (mark 100%). That passes.", "Undoped oxides' lattice constants at room temperature, in r²SCAN+rVV10, PBEsol and the LDA: 12 values are off by a mean 0.2%, 0.3% and 1.2%, or with signs −0.2%, −0.3% and −1.2% (mark 0.5%). That passes.", "Undoped oxides' optical permittivity, which for the first method is PBEsol's on its structure, in r²SCAN+rVV10, PBEsol and the LDA: 7 values are off by a mean 15%, 16% and 15%, or with signs 15%, 16% and 15% (mark 10%). That misses.", "Undoped oxides' gaps, mostly optical ones, in HSE06, the dielectric-dependent hybrid, r²SCAN+rVV10, PBEsol and the LDA: 18 values are off by a mean 8%, 6%, 29%, 42% and 40%, or with signs −2.6%, 3.0%, −29%, −42% and −40% (mark 10%); 11 changes are off by 38%, 20%, 38%, 48% and 43% of their mean size (mark 50%); the sign is right in 10, 11, 10, 9 and 10 of 11 (mark 80%). That passes.", "A ferroelectric cell's permittivity is that of one frozen domain. So a dopant or strain that makes it more polar can lower it here, and yet raise it at room temperature, by bringing the Curie point nearer. No such permittivity has a check against measurements.", "A finer k-mesh moved a soft mode's force constant by up to 0.1 eV/Å² in rutile, anatase and SrTiO₃, which is about 3% of a permittivity of 100, and 30% of one of 1,000. Equivalent axes can differ by as much. Four cases were repeated whole on finer meshes, which moved their gaps by under 1%.", "In the first 63 repeats in Quantum ESPRESSO, with other potentials, PBEsol's 1/ε differed by a median 3%. Soft crystals differed more: KTaO₃'s permittivity was about 330 here and 2,500 there, and BaO's 109 and 75.", "The learned potential slightly favours polar forms. Of the first 135 cells that were searched again from another seed, two ended lower, by 1 and 4 meV per formula unit. "], "static_permittivity_normal_to_the_film": {"r²SCAN+rVV10": 12.8, "PBEsol": 13.6, "LDA": 13.2}, "static_permittivity_along_a_b_c": {"r²SCAN+rVV10": [23.0, 23.0, 12.8], "PBEsol": [25.6, 25.6, 13.6], "LDA": [23.5, 23.5, 13.2]}, "mean_static_permittivity": {"r²SCAN+rVV10": 19.6, "PBEsol": 21.6, "LDA": 20.1}, "principal_static_permittivities": {"r²SCAN+rVV10": [12.8, 22.2, 23.7], "PBEsol": [13.6, 25.0, 26.2], "LDA": [13.2, 23.0, 23.9]}, "optical_permittivity_along_a_b_c": {"PBEsol on the r²SCAN+rVV10 structure": [4.06, 4.06, 3.96], "PBEsol": [4.06, 4.06, 3.95], "LDA": [4.1, 4.1, 3.98]}, "normal to the film": {"static_permittivity's_numerical_range": {"r²SCAN+rVV10": [12.6, 13.0], "PBEsol": [13.4, 13.8], "LDA": [13.0, 13.5]}, "permittivity_between_fields_of_±1_MV_per_cm": {"r²SCAN+rVV10": 12.8, "PBEsol": 13.6, "LDA": 13.2}, "polarisation_gained_in_each_field_uC_per_cm2": {"r²SCAN+rVV10": [1.05, 1.05], "PBEsol": [1.12, 1.12], "LDA": [1.08, 1.08]}, "energy_stored_in_each_field_J_per_cm3": {"r²SCAN+rVV10": [0.52, 0.52], "PBEsol": [0.56, 0.56], "LDA": [0.54, 0.54]}}, "soft_mode_along_a_b_c_per_cm": {"r²SCAN+rVV10": [207, 207, 182], "PBEsol": [198, 198, 175], "LDA": [223, 223, 179]}, "its_share_of_the_ions'_permittivity": {"r²SCAN+rVV10": [0.12, 0.12, 0.19], "PBEsol": [0.11, 0.11, 0.22], "LDA": [0.15, 0.15, 0.2]}, "the_cell's_lowest_and_highest_optical_vibration_per_cm": {"PBEsol": [64, 716]}, "gap_eV": {"r²SCAN+rVV10": 4.73, "PBEsol": 4.16, "LDA": 4.12, "HSE06": 5.88, "dielectric-dependent hybrid": 6.62}, "dielectric-dependent_hybrid's_share_of_exact_exchange": 0.248, "space_group": {"r²SCAN+rVV10": "Pbca", "PBEsol": "Pbca", "LDA": "Pbca"}, "a_b_c_A": {"r²SCAN+rVV10": [4.099, 4.099, 11.607], "PBEsol": [4.099, 4.099, 11.578], "LDA": [4.062, 4.062, 11.435]}, "angles_deg": {"r²SCAN+rVV10": [90.0, 90.0, 90.0], "PBEsol": [90.0, 90.0, 90.0], "LDA": [90.0, 90.0, 90.0]}, "volume_per_formula_unit_A3": {"r²SCAN+rVV10": 97.5, "PBEsol": 97.26, "LDA": 94.32}, "mean_polar_shift_of_Hf_along_a_b_c_A": {"r²SCAN+rVV10": [0.0, 0.0, 0.0], "PBEsol": [0.0, 0.0, 0.0], "LDA": [0.0, 0.0, 0.0]}, "mean_angle_at_the_anions_that_join_octahedra_deg": {"r²SCAN+rVV10": 149.8, "PBEsol": 149.4, "LDA": 148.9}, "as_a_film": {"normal_along_a_b_c": [0.0, 0.0, 1.0], "mean_stress_in_the_plane_GPa": {"r²SCAN+rVV10": 4.8, "PBEsol": 4.6, "LDA": 5.0}, "energy_over_the_stress-free_cell_meV_per_formula_unit": {"r²SCAN+rVV10": 65.8, "PBEsol": 64.0, "LDA": 68.9}}, "what_explains_them_in_r²SCAN+rVV10": {"by_element": {"Ca": {"mean_bond_A": 2.37, "shortest_bond_A": 2.234, "coordination": 5.2, "largest_shift_A": 0.34, "mean_PBEsol_born_charge_along_a_b_c_e": [2.32, 2.32, 2.5]}, "Hf": {"mean_bond_A": 2.1, "shortest_bond_A": 2.061, "coordination": 6.0, "largest_shift_A": 0.0, "mean_PBEsol_born_charge_along_a_b_c_e": [5.48, 5.48, 4.81]}, "O": {"largest_shift_A": 0.65, "mean_PBEsol_born_charge_along_a_b_c_e": [-2.53, -2.53, -2.45]}}, "framework's_bonds": {"ideal": 24, "lost": 0, "new": 0}, "valence_edge": {"over_the_mean_potential_at_the_oxygen_cores_eV": 121.36, "elements'_shares": {"O": 0.94}}, "conduction_edge": {"over_the_mean_potential_at_the_oxygen_cores_eV": 126.09, "elements'_shares": {"Hf": 0.78, "Ca": 0.17, "O": 0.05}}}, "changes": {"from": "Ruddlesden–Popper Ca₂HfO₄, as a (001) film at 0% biaxial strain", "1000 over the static permittivity normal to the film": {"r²SCAN+rVV10": 4.2, "PBEsol": 4.2, "LDA": 4.6, "methods_agree_on_the_sign": "yes"}, "1000 over the mean static permittivity": {"r²SCAN+rVV10": -5.3, "PBEsol": -5.9, "LDA": -4.8, "methods_agree_on_the_sign": "yes"}, "the permittivity between fields of ±1 MV/cm normal to the film": {"r²SCAN+rVV10": -0.7, "PBEsol": -0.8, "LDA": -0.9, "methods_agree_on_the_sign": "yes"}, "the gap, in eV": {"r²SCAN+rVV10": -0.2, "PBEsol": -0.19, "LDA": -0.19, "HSE06": -0.21, "dielectric-dependent hybrid": -0.21, "methods_agree_on_the_sign": "yes"}}, "r²SCAN+rVV10_structure": {"cell_A": [[4.099, 4.099, 0.0], [4.099, -4.099, 0.0], [0.0, 0.0, -11.607]], "fractional_positions": {"Ca": "0.0165 0.4478 0.1534; 0.9835 0.5522 0.8466; 0.4835 0.9478 0.1534; 0.5165 0.0522 0.8466; 0.0165 0.0522 0.6534; 0.9835 0.9478 0.3466; 0.4835 0.5522 0.6534; 0.5165 0.4478 0.3466", "Hf": "0.0000 0.5000 0.5000; 0.5000 0.0000 0.5000; 0.0000 0.0000 0.0000; 0.5000 0.5000 0.0000", "O": "0.0988 0.4566 0.6692; 0.9012 0.5434 0.3308; 0.2029 0.2026 0.4659; 0.0988 0.0434 0.1692; 0.9012 0.9566 0.8308; 0.4012 0.9566 0.6692; 0.5988 0.0434 0.3308; 0.2029 0.2974 0.9659; 0.2971 0.7026 0.4659; 0.2971 0.7974 0.9659; 0.7029 0.2974 0.5341; 0.7971 0.7974 0.5341; 0.4012 0.5434 0.1692; 0.5988 0.4566 0.8308; 0.7971 0.7026 0.0341; 0.7029 0.2026 0.0341"}}, "run_times": ["a search with the learned potential PET-MAD, 2 runs (28 atoms): 76 to 146 s each on 16 vCPUs (AMD EPYC, Intel Xeon).", "PBEsol relaxation in VASP, 4 runs (28 atoms): 155 to 255 s each on 16 vCPUs (AMD EPYC, Intel Xeon).", "PBEsol forces on displaced atoms in VASP, 4 runs (28 atoms): 736 to 1,210 s each on 16 vCPUs (AMD EPYC).", "r²SCAN+rVV10 relaxation in VASP, 2 runs (28 atoms): 488 to 777 s each on 16 vCPUs (AMD EPYC).", "PBEsol permittivity and Born charges by perturbation theory in VASP, 3 runs (28 atoms): 915 to 1,220 s each on 16 vCPUs (AMD EPYC).", "r²SCAN+rVV10 forces on displaced atoms in VASP, 4 runs (28 atoms): 659 to 975 s each on 16 vCPUs (AMD EPYC).", "r²SCAN+rVV10 relaxation under constant forces in VASP (28 atoms): 1,224 s on 16 vCPUs (AMD EPYC).", "r²SCAN+rVV10 levels on a fine mesh in VASP (28 atoms): 415 s on 16 vCPUs (AMD EPYC).", "PBEsol relaxation under constant forces in VASP (28 atoms): 283 s on 16 vCPUs (AMD EPYC).", "PBEsol levels on a fine mesh in VASP, 3 runs (28 atoms): 226 to 259 s each on 16 vCPUs (AMD EPYC).", "LDA relaxation in VASP, 2 runs (28 atoms): 158 to 436 s each on 16 vCPUs (AMD EPYC).", "LDA forces on displaced atoms in VASP, 3 runs (28 atoms): 131 to 616 s each on 16 vCPUs (AMD EPYC, Intel Xeon).", "LDA permittivity and Born charges by perturbation theory in VASP (28 atoms): 1,155 s on 16 vCPUs (AMD EPYC).", "LDA relaxation under constant forces in VASP (28 atoms): 170 s on 16 vCPUs (AMD EPYC).", "LDA levels on a fine mesh in VASP (28 atoms): 251 s on 16 vCPUs (AMD EPYC).", "HSE06 single point in VASP, 2 runs (28 atoms): 908 to 1,162 s each on 32 vCPUs (AMD EPYC).", "dielectric-dependent hybrid single point in VASP (28 atoms): 1,244 s on 32 vCPUs (AMD EPYC)."]}